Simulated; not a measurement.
{"material": "HfS₂ on ZrS₃", "family": "stacked monolayers of unlike semiconductors", "design": {"first": "ZrS3", "second": "HfS2"}, "what": "The band offsets of one monolayer on another. The barrier for an electron is the second sheet's conduction edge less the first's, and for a hole the first's valence edge less the second's. Where a sheet's two faces are of different elements, the one named last faces the other sheet. A polar sheet's free structure may be given either way up. No sheet's stability was tested. Structures are Cartesian, in Å.", "method": "Each free sheet is relaxed in r²SCAN+rVV10 within its structure type, after a rough relaxation in PBEsol. Its band edges against the vacuum are HSE06's, with r²SCAN's shift by spin–orbit coupling. A slightly strained common cell, relaxed in r²SCAN+rVV10, adds the dipole that joining makes. It stands for a twisted or incommensurate stack, on which the spacing and binding depend. The sheets' mixing of states and screening of each other are left out, as are excitons, and an alloy is one ordered cell. All is in VASP, without spin polarisation.", "check_against_measurements": {"summary": "No barrier for electrons was scored against a measurement in this family. Five between dichalcogenides of Mo, W or Pt were missed by 0.07 eV on average (Baranowski 2017, Li 2021, Catanzaro 2023, Zhao 2024, Zhang 2025). The one that was found for another sheet, from MoS₂ into BN, is converted from two measurements for holes that disagree (Xing 2020, Huberich 2026), and the calculation is 1.3 eV under their mean. The barrier for holes failed its check, mostly through doubtful measurements that it missed by up to 2.8 eV, as from WSe₂ into SnS₂ (Zribi 2019). It was 0.4 to 0.5 eV too small into BN from three dichalcogenides (Ulstrup 2019, Sushko 2020, Magorrian 2022), and 0.4 too large from MoSe₂ into PbI₂ (Xiao 2020). From WS₂ into GaS it is 0.97 eV, against 0.58 for stoichiometric GaS and 0.92 for a sulphur-poor film (Lu 2021). The least change below is a guess from those misses. No binding energy was checked.", "properties": {"barrier for electrons": {"bar": "unchecked", "least_change_taken_as_resolved": "0.6 eV"}}, "failed": {"barrier for holes": "an error in a change of 1.12 eV, against a bar of 0.35 and 1.07 for predicting no change, mostly through three doubtful measurements among nine"}}, "caution": "Some of these results are doubtful; see the notes after them.", "first": {"name": "ZrS3", "formula": "ZrS3", "structure_type": "chains of trigonal prisms, like ZrSe₃", "edges_against_the_facing_vacuum_eV": {"r2SCAN": {"valence": -6.283, "conduction": -4.78}, "HSE06": {"valence": -6.617, "conduction": -4.6}, "HSE06_with_spin_orbit_shift": {"valence": -6.613, "conduction": -4.6}}, "edges_in_this_cell's_zone": ["0.24 Å⁻¹ from Γ", "Γ"], "gap_eV": 2.013, "least_direct_gap_eV": 2.033, "vacuum_rise_from_far_to_facing_side_eV": -0.0, "before_relaxing": {"symbols": ["Zr", "Zr", "S", "S", "S", "S", "S", "S"], "cell": [[3.676942, 0.0, 0.0], [0.0, 5.219255, 0.0], [0.0, 0.0, 19.914611]], "positions": [[2.757707, 0.743109, 11.330891], [0.919236, 3.323566, 8.58372], [0.919236, 4.903999, 12.865038], [0.919236, 0.728393, 9.471279], [2.757707, 3.338282, 10.443332], [0.919236, 1.761316, 12.914611], [2.757707, 2.305359, 7.0], [2.757707, 4.381931, 7.049573]]}, "relaxed": {"symbols": ["Zr", "Zr", "S", "S", "S", "S", "S", "S"], "cell": [[3.635424, 0.0, 0.0], [0.0, 5.155382, 0.0], [0.0, 0.0, 19.916545]], "positions": [[2.726569, 0.718008, 11.340712], [0.908857, 3.298899, 8.575833], [0.908857, 4.837023, 12.907882], [0.908857, 0.720564, 9.472277], [2.726569, 3.296344, 10.444268], [0.908857, 1.74495, 12.916545], [2.726569, 2.271957, 7.0], [2.726569, 4.335267, 7.008663]]}}, "second": {"name": "HfS2", "formula": "HfS2", "structure_type": "octahedra, like CdI₂", "edges_against_the_facing_vacuum_eV": {"r2SCAN": {"valence": -6.692, "conduction": -5.065}, "HSE06": {"valence": -6.999, "conduction": -4.911}, "HSE06_with_spin_orbit_shift": {"valence": -6.925, "conduction": -4.918}}, "edges_in_this_cell's_zone": ["Γ", "M"], "gap_eV": 2.007, "least_direct_gap_eV": 2.883, "vacuum_rise_from_far_to_facing_side_eV": 0.0, "before_relaxing": {"symbols": ["S", "Hf", "S"], "cell": [[3.6465, 0.0, 0.0], [-1.82325, 3.157962, 0.0], [0.0, 0.0, 16.877623]], "positions": [[-0.0, 2.105308, 7.0], [0.0, 0.0, 8.438812], [1.82325, 1.052654, 9.877623]]}, "relaxed": {"symbols": ["S", "Hf", "S"], "cell": [[3.628752, 0.0, 0.0], [-1.814376, 3.142591, 0.0], [0.0, 0.0, 16.875097]], "positions": [[-0.0, 2.095061, 7.0], [-0.0, 0.0, 8.437548], [1.814376, 1.04753, 9.875097]]}}, "alignment": "type II, with electrons in HfS₂ and holes in ZrS₃, 1.80 eV apart", "barriers_from_first_into_second_eV": {"electron": -0.214, "hole": 0.208}, "stack": {"principal_strains": [[0.009, -0.0019], [0.0019, -0.0088]], "spacing_A": 3.365, "rigid_binding_meV_per_A2": 14.98, "rise_of_second_sheet_by_the_dipole_eV": 0.104, "before_relaxing": {"symbols": ["Zr", "Zr", "S", "S", "S", "S", "S", "S", "Zr", "Zr", "S", "S", "S", "S", "S", "S", "Zr", "Zr", "S", "S", "S", "S", "S", "S", "Zr", "Zr", "S", "S", "S", "S", "S", "S", "Zr", "Zr", "S", "S", "S", "S", "S", "S", "Zr", "Zr", "S", "S", "S", "S", "S", "S", "S", "Hf", "S", "S", "Hf", "S", "S", "Hf", "S", "S", "Hf", "S", "S", "Hf", "S", "S", "Hf", "S", "S", "Hf", "S", "S", "Hf", "S", "S", "Hf", "S", "S", "Hf", "S"], "cell": [[6.296737, 0.0, 0.0], [-0.023082, 17.985656, 0.0], [0.0, 0.0, 26.193642]], "positions": [[3.192471, 12.322352, 11.340712], [0.046711, 12.320491, 8.575833], [1.300293, 11.426145, 12.907882], [4.242087, 13.81967, 9.472277], [5.293833, 10.823172, 10.444268], [5.076969, 13.224038, 12.916545], [4.458951, 11.418804, 7.0], [6.140562, 10.219088, 7.008663], [1.097406, 9.324742, 11.340712], [4.248383, 9.322882, 8.575833], [5.501964, 8.428536, 12.907882], [2.147022, 10.822061, 9.472277], [3.198768, 7.825562, 10.444268], [2.981904, 10.226429, 12.916545], [2.363885, 8.421195, 7.0], [4.045497, 7.221478, 7.008663], [5.299078, 6.327133, 11.340712], [2.153317, 6.325272, 8.575833], [3.406899, 5.430926, 12.907882], [0.051957, 7.824451, 9.472277], [1.103702, 4.827953, 10.444268], [0.886838, 7.22882, 12.916545], [0.26882, 5.423585, 7.0], [1.950432, 4.223869, 7.008663], [3.204012, 3.329523, 11.340712], [0.058252, 3.327663, 8.575833], [1.311834, 2.433317, 12.907882], [4.253628, 4.826842, 9.472277], [5.305374, 1.830344, 10.444268], [5.08851, 4.23121, 12.916545], [4.470492, 2.425976, 7.0], [6.152103, 1.226259, 7.008663], [1.108947, 0.331914, 11.340712], [4.259924, 0.330053, 8.575833], [5.490423, 17.421364, 12.907882], [2.158563, 1.829233, 9.472277], [3.187227, 16.818391, 10.444268], [2.993445, 1.233601, 12.916545], [2.352344, 17.414023, 7.0], [4.033956, 16.214306, 7.008663], [5.287537, 15.319961, 11.340712], [2.141776, 15.3181, 8.575833], [3.395358, 14.423754, 12.907882], [0.040416, 16.81728, 9.472277], [1.092161, 13.820781, 10.444268], [0.875297, 16.221648, 12.916545], [0.257279, 14.416414, 7.0], [1.938891, 13.216697, 7.008663], [4.489359, 14.558525, 19.193642], [3.437595, 16.357091, 17.756094], [2.390446, 14.558525, 16.318545], [1.343299, 12.759959, 19.193642], [0.291534, 14.558525, 17.756094], [5.541123, 12.75996, 16.318545], [4.493976, 10.961394, 19.193642], [3.442211, 12.759959, 17.756094], [2.395063, 10.961394, 16.318545], [1.347915, 9.162828, 19.193642], [0.296151, 10.961394, 17.756094], [5.54574, 9.162828, 16.318545], [4.498592, 7.364262, 19.193642], [3.446827, 9.162828, 17.756094], [2.399679, 7.364263, 16.318545], [1.352532, 5.565697, 19.193642], [0.300767, 7.364263, 17.756094], [5.550356, 5.565697, 16.318545], [4.503208, 3.767131, 19.193642], [3.451444, 5.565697, 17.756094], [2.404296, 3.767132, 16.318545], [1.357148, 1.968565, 19.193642], [0.305384, 3.767131, 17.756094], [5.554972, 1.968566, 16.318545], [4.507825, 0.17, 19.193642], [3.45606, 1.968566, 17.756094], [2.408912, 0.17, 16.318545], [1.338682, 16.35709, 19.193642], [0.31, 0.17, 17.756094], [5.536507, 16.357091, 16.318545]]}, "relaxed": {"symbols": ["Zr", "Zr", "S", "S", "S", "S", "S", "S", "Zr", "Zr", "S", "S", "S", "S", "S", "S", "Zr", "Zr", "S", "S", "S", "S", "S", "S", "Zr", "Zr", "S", "S", "S", "S", "S", "S", "Zr", "Zr", "S", "S", "S", "S", "S", "S", "Zr", "Zr", "S", "S", "S", "S", "S", "S", "S", "Hf", "S", "S", "Hf", "S", "S", "Hf", "S", "S", "Hf", "S", "S", "Hf", "S", "S", "Hf", "S", "S", "Hf", "S", "S", "Hf", "S", "S", "Hf", "S", "S", "Hf", "S"], "cell": [[6.296737, 0.0, 0.0], [-0.023082, 17.985656, 0.0], [0.0, 0.0, 26.157761]], "positions": [[3.189384, 12.322371, 11.331879], [0.047015, 12.32159, 8.570452], [1.298433, 11.420124, 12.902978], [4.24068, 13.818651, 9.468742], [5.293715, 10.82324, 10.434764], [5.079364, 13.227892, 12.887512], [4.45682, 11.414476, 7.000109], [6.142529, 10.225765, 7.007098], [1.095722, 9.323108, 11.334061], [4.248661, 9.323586, 8.570855], [5.49326, 8.4163, 12.884289], [2.145394, 10.82054, 9.469043], [3.198166, 7.825378, 10.434974], [2.983601, 10.22964, 12.901809], [2.361795, 8.416848, 7.0], [4.047586, 7.22821, 7.007191], [5.297757, 6.3226, 11.333983], [2.153528, 6.326157, 8.570763], [3.40651, 5.427573, 12.90548], [0.051724, 7.822872, 9.469732], [1.103493, 4.827966, 10.435548], [0.88412, 7.231876, 12.911088], [0.266695, 5.419278, 7.000031], [1.952414, 4.230559, 7.007088], [3.20047, 3.330468, 11.335902], [0.058485, 3.328456, 8.571004], [1.308825, 2.424225, 12.906215], [4.2521, 4.825173, 9.46981], [5.30545, 1.830717, 10.435136], [5.086489, 4.230648, 12.908089], [4.468299, 2.421672, 7.000073], [6.154033, 1.233001, 7.007016], [1.110609, 0.332586, 11.336544], [4.260437, 0.331329, 8.571262], [5.489111, 17.420883, 12.894778], [2.157011, 1.828105, 9.470197], [3.187102, 16.818732, 10.435202], [3.00059, 1.244218, 12.901447], [2.350314, 17.409838, 7.000044], [4.036044, 16.221157, 7.007202], [5.288917, 15.322595, 11.331789], [2.142415, 15.319119, 8.57037], [3.397351, 14.421278, 12.893508], [0.040842, 16.816659, 9.469617], [1.092154, 13.821261, 10.434849], [0.874648, 16.227237, 12.916548], [0.255116, 14.412107, 7.000021], [1.940914, 13.223456, 7.007058], [4.495581, 14.559351, 19.155906], [3.435195, 16.35384, 17.709919], [2.385044, 14.556511, 16.270759], [1.349705, 12.761355, 19.157761], [0.29175, 14.556443, 17.713783], [5.53743, 12.758761, 16.275198], [4.498473, 10.961694, 19.156315], [3.441823, 12.759637, 17.715647], [2.392553, 10.963438, 16.276791], [1.355343, 9.162395, 19.155489], [0.295068, 10.961703, 17.715432], [5.542963, 9.165168, 16.271065], [4.506612, 7.365679, 19.153302], [3.447371, 9.161706, 17.71206], [2.399968, 7.366804, 16.26401], [1.360013, 5.563096, 19.149443], [0.302614, 7.36521, 17.709647], [5.547871, 5.569097, 16.260817], [4.510367, 3.768709, 19.148861], [3.452157, 5.566943, 17.705823], [2.400666, 3.76522, 16.257686], [1.360697, 1.971106, 19.149219], [0.304961, 3.765124, 17.703065], [5.549092, 1.967199, 16.255546], [4.513167, 0.171167, 19.150878], [3.456203, 1.967091, 17.705337], [2.400004, 0.166257, 16.262694], [1.344238, 16.361392, 19.154443], [0.308538, 0.168373, 17.707334], [5.531541, 16.351679, 16.268132]]}}, "notes_on_the_results": {"warnings": ["One barrier is too near zero for this method to settle the type of alignment."]}, "run_times": ["r²SCAN+rVV10 relaxation of a free sheet in VASP, on 9×6 k-points (8 atoms): 1,529 s on 16 vCPUs (AMD EPYC).", "r²SCAN and HSE06 bands of a free sheet in VASP, on 14×10 k-points (8 atoms): 818 s on 60 vCPUs (Intel Xeon).", "r²SCAN bands of a free sheet with spin–orbit coupling in VASP, on 14×10 k-points (8 atoms): 204 s on 60 vCPUs (Intel Xeon).", "r²SCAN+rVV10 relaxation of a free sheet in VASP, on 9×9 k-points (3 atoms): 265 s on 16 vCPUs (Intel Xeon).", "r²SCAN and HSE06 bands of a free sheet in VASP, on 18×18 k-points (3 atoms): 206 s on 16 vCPUs (Intel Xeon).", "r²SCAN bands of a free sheet with spin–orbit coupling in VASP, on 36×36 k-points (3 atoms): 525 s on 16 vCPUs (AMD EPYC).", "r²SCAN+rVV10 search for the stack's spacing in VASP, on 4×2 k-points (78 atoms): 4,067 s on 60 vCPUs (AMD EPYC).", "r²SCAN+rVV10 relaxation of the stack in VASP, on 4×2 k-points (78 atoms): 2,106 s on 60 vCPUs (AMD EPYC).", "r²SCAN+rVV10 energy and dipole of the stack in VASP, on 4×2 k-points (78 atoms): 940 s on 60 vCPUs (Intel Xeon).", "r²SCAN+rVV10 energy and dipole of the stack's lower sheet in VASP, on 4×2 k-points (48 atoms): 1,180 s on 60 vCPUs (AMD EPYC).", "r²SCAN+rVV10 energy and dipole of the stack's upper sheet in VASP, on 4×2 k-points (30 atoms): 547 s on 60 vCPUs (AMD EPYC)."]}